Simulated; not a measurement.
{"formula": "SrPdBi2", "space_group": "P4/nmm", "property": "plasma frequency and Fermi velocity", "method": {"name": "r²SCAN+rVV10", "program": "The DFT code and BoltzTraP2 26.3.1", "known_error": "In our tests on 28 metals, its plasma frequencies missed the measured ones by 13% in the median and were mostly too high, most of all in the magnets Fe and FeSn, at 1.7 and 2.6 times the measured."}, "notes": ["BoltzTraP2 interpolated the bands from 10556 irreducible k-points. The sums over the Fermi surface are at 300 K, without spin–orbit coupling. The plasma frequency is Drude's, unscreened. All electrons are taken to have one mean free path λ, which isn't calculated. Correlations that make electrons heavier are left out."], "caution": "Some of these results are doubtful; see the notes after them.", "values": {"plasma_frequency_eV": 5.05, "rms_fermi_velocity_1e5_m_per_s": 7.16, "resistivity_times_mean_free_path_1e-16_ohm_m2": 15.9, "lowest_plasma_frequency_eV": 1.84, "highest_plasma_frequency_eV": 6.05, "resistivity_times_mean_free_path_along_best_axis_1e-16_ohm_m2": 11.5, "resistivity_times_mean_free_path_along_worst_axis_1e-16_ohm_m2": 66.0}, "structure": {"origin_choice": 2, "cell": {"a": 4.683, "c": 10.279}, "sites": [["Sr", "2c", 0.25, 0.25, 0.2428], ["Pd", "2a", 0.75, 0.25, 0], ["Bi", "2b", 0.75, 0.25, 0.5], ["Bi", "2c", 0.25, 0.25, 0.8583]], "relaxed_in": "r²SCAN+rVV10", "starting_structure": "a calculated one from the Alexandria database"}, "ground_state": {"method": "r²SCAN+rVV10", "program": "dft", "energy_above_hull_meV_per_atom": 32, "magnetic_order": "none"}, "notes_on_the_results": {"notes": ["The plasma frequency is 6.05 eV in the ab plane and 1.84 along c, with a root mean square of 5.05. On their own k-mesh, these sums have 0.54 states per eV and atom at the Fermi level.", "The resistivity times λ is 11.5 × 10⁻¹⁶ Ω m² in the ab plane and 66.0 along c, with a harmonic mean of 15.9.", "These figures aren't quite converged: between the two densest k-meshes that were used, the lowest, the middle and the highest plasma frequency differ by 0.01, 0.23 and 0.23 eV, and their root mean square by 4%."]}, "run_times": {"this_property": ["r²SCAN+rVV10 single point with band energies (8 atoms, 196 k-points, bands at 40 k-points): 21 s on 4 vCPUs (AMD EPYC).", "r²SCAN+rVV10 single point with band energies, 20 runs (8 atoms, 196 k-points): from 9 s (bands at 105 k-points) to 36 s (bands at 1,508 k-points) on 16 vCPUs (AMD EPYC), summing to 7.8 min.", "BoltzTraP2, band interpolation and Boltzmann transport, 5 runs (8 atoms): from 4 s (7 bands, 105 irreducible k-points) to 24 s (8 bands, 1,470 irreducible k-points) on 4 vCPUs (AMD EPYC), summing to 49 s.", "BoltzTraP2, band interpolation and Boltzmann transport, 2 runs (8 atoms, 8 bands): 79 s (3,969 irreducible k-points) and 9.9 min (10,556 irreducible k-points) on 32 vCPUs (AMD EPYC).", "Together these used 8.1 vCPU-hours."]}}